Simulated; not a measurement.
{"formula": "Ba3RuO6", "space_group": "C2/m", "property": "orbital make-up of the electronic states", "method": {"name": "r²SCAN, with Löwdin's projections of the states", "program": "our DFT code", "known_error": "In our tests on 61 crystals, our DFT code and VASP agreed within 0.05 eV on a centre and 1 point on a share nine times in ten, but another choice of orbitals often changes a share by 10 to 60% of itself, and typically moves a centre by 0.1 eV, or by 0.3 for an early metal's d and 0.7 for a metal's p."}, "notes": ["Our DFT code projects the states on free atoms' orbitals, made orthogonal by Löwdin's method, and our own script averages over energy, so counts and shares are approximate.", "A shell's centre is the mean energy of the middle 80% of its filled states, over all its element's atoms, and its marks are the means around their 10% and 90% points. Its count includes its share of the bonds, so a formally empty shell has one too.", "What a shell has below the lowest energy that is counted, as in the 2s bands of N, O and F, is left out, so its count can be short.", "Energies are from the Fermi level, and states are counted down to −12 eV, or −17 for Ba 5p. A shell may have gaps between its marks, so its centre is a mean and needn't be a level. Weight in a distant band can pull a mark far out, and the centre too.", "Densities of states are of both spins, and are converged to about 5%, except beside narrow peaks and in dips. Those at the Fermi level are averaged over about 0.1 eV, so beside a steep edge they take in its tail.", "The rest of the states lies in shells that aren't named, such as most elements' outer s, or in no orbital, as between the atoms. Most metals' empty p shells aren't projected on, so their neighbours' counts and shares take in part of that weight.", "The empty d shell of Ba is projected on for the shares, and not for the counts.", "The d shell of Ba is wide enough to take in part of the neighbours' states, so its weight at the Fermi level can be too high.", "These states are calculated without spin–orbit coupling, which would split Ba 5p.", "The remaining notes are on the crystal's structure and ground state.", "Without a U, r²SCAN can turn an insulating oxide or halide with moments into a metal.", "r²SCAN can give a metal moments that are too large, or that the real one lacks, and can choose the wrong order."], "caution": "The crystal's structure or ground state is in some doubt; see the notes after the results.", "values": {"filled_shells": {"Ba 5p": {"electrons_per_atom": 5.8, "centre_eV": -11.45, "lower_mark_eV": -11.9, "upper_mark_eV": -10.1}, "Ru 4d": {"electrons_per_atom": 5.4, "centre_eV": -4.72, "lower_mark_eV": -5.6, "upper_mark_eV": -0.8}, "O 2p": {"electrons_per_atom": 5.1, "centre_eV": -2.39, "lower_mark_eV": -5.1, "upper_mark_eV": -1.0}}, "states_at_the_fermi_level_per_eV_per_atom": 0.48, "mean_states_per_eV_per_atom_in_ranges_from_the_fermi_level": {"−1.5 to 0 eV": 0.7, "−0.3 to 0 eV": 0.57, "0 to 0.3 eV": 0.33, "0 to 1.5 eV": 0.27}, "shares_at_the_fermi_level_percent": {"O 2p": 51, "Ru 4d": 39, "Ba 5d": 6, "the rest": 4}, "states_at_the_fermi_level_per_eV_per_atom_of_its_element": {"Ba 5d": 0.089, "Ru 4d": 1.89, "O 2p": 0.41}}, "structure": {"cell": {"a": 10.41, "b": 6.051, "c": 6.327, "beta": 123.18}, "sites": [["Ba", "2a", 0, 0, 0], ["Ba", "4i", 0.2393, 0, 0.7227], ["Ru", "2d", 0, 0.5, 0.5], ["O", "4i", 0.2955, 0, 0.2083], ["O", "8j", 0.0558, 0.2745, 0.3479]], "relaxed_in": "r²SCAN", "starting_structure": "a calculated one from the Alexandria database"}, "ground_state": {"method": "r²SCAN", "program": "our DFT code", "energy_above_hull_meV_per_atom": 58, "magnetic_order": "antiferromagnetic", "kind_of_order_is_decided_in_this_method": false}, "notes_on_the_results": {"notes": ["Within 1.5 eV of the Fermi level the density of states, per eV and atom and averaged over about 0.1 eV, is highest (1.40) at −1.30 eV. It stays above half of that from −2.18 to −0.88 eV. Unaveraged, it is under 0.002, as in a gap or a very light band, from about +0.27 to +0.82 eV.", "The remaining notes are on the crystal's structure and ground state.", "The magnetic order is undecided, since the lowest states are too close to rank with confidence.", "The ground state leaves out spin–orbit coupling, which is strong on Ru, and can change or remove the moments, and with them the order and any gap."]}, "run_times": {"this_property": ["Our DFT code, r²SCAN single point with density of states, 2 runs (20 atoms, 7×7×7 k-mesh, 13×13×13 k-mesh for the density of states, spin-polarised): 3.2 to 4.0 min each on 16 vCPUs (AMD EPYC).", "Of these, the runs added for the analysis of the shells used 52 vCPU-minutes.", "Of these, the runs added for the analysis of the Fermi level used 64 vCPU-minutes."]}}